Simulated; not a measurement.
{"formula": "CuAu14Zn", "space_group": "Amm2", "property": "Mössbauer parameters", "of": {"nucleus": "197Au"}, "method": {"name": "r²SCAN", "program": "dft", "known_error": "Those of linear gold(I) were 11 to 38% too small, and those of square-planar gold(III) up to 1.9 mm/s off, most of all where the measured one is near zero."}, "notes": ["Spin–orbit coupling is left out, which can move the gradients at and beside Au. In our tests it moved some heavy elements' by next to nothing, and Bi's in Bi₂Se₃ by over half.", "Where the asymmetry is near 1, the signs and Vzz's axis say little."], "caution": "Some of these results are doubtful; see the notes after them.", "structure": {"cell": {"a": 9.477, "b": 5.86, "c": 9.811}, "sites": [["Cu", "2a", 0, 0, 0], ["Au", "2b", 0.5, 0, 0.1529], ["Au", "2b", 0.5, 0, 0.6532], ["Au", "4c", 0.2472, 0, 0.8262], ["Au", "4c", 0.2482, 0, 0.3256], ["Au", "4d", 0, 0.2494, 0.2556], ["Au", "4e", 0.5, 0.2498, 0.4057], ["Au", "8f", 0.2337, 0.2498, 0.0727], ["Zn", "2a", 0, 0, 0.5003]], "relaxed_in": "r²SCAN", "starting_structure": "a calculated one from the Alexandria database"}, "values": {"sites": {"Au1": {"isomer_shift_mm_per_s": null, "quadrupole_splitting_mm_per_s": 0.59, "Vzz_1e21_V_per_m2": 5.36, "asymmetry": 0.54, "Vzz_axis": "along a"}, "Au2": {"isomer_shift_mm_per_s": null, "quadrupole_splitting_mm_per_s": 0.55, "Vzz_1e21_V_per_m2": 5.05, "asymmetry": 0.37, "Vzz_axis": "along a"}, "Au3": {"isomer_shift_mm_per_s": null, "quadrupole_splitting_mm_per_s": 0.21}, "Au4": {"isomer_shift_mm_per_s": null, "quadrupole_splitting_mm_per_s": 0.4, "Vzz_1e21_V_per_m2": 3.71, "asymmetry": 0.18, "Vzz_axis": "along its bonds to Au and Zn"}, "Au5": {"isomer_shift_mm_per_s": null, "quadrupole_splitting_mm_per_s": 1.19, "Vzz_1e21_V_per_m2": 9.98, "asymmetry": 0.89, "Vzz_axis": "at 15° to its shortest bond (to Zn)"}, "Au6": {"isomer_shift_mm_per_s": null, "quadrupole_splitting_mm_per_s": 0.27, "Vzz_1e21_V_per_m2": 2.46, "asymmetry": 0.37, "Vzz_axis": "along a"}, "Au7": {"isomer_shift_mm_per_s": null, "quadrupole_splitting_mm_per_s": 0.77, "Vzz_1e21_V_per_m2": 6.89, "asymmetry": 0.59, "Vzz_axis": "at 21° to its shortest bond (to Zn)"}}}, "ground_state": {"method": "r²SCAN", "program": "dft", "energy_above_hull_meV_per_atom": 20, "magnetic_order": "none"}, "notes_on_the_results": {"notes": ["The parameters are for atoms at rest. Velocities are for the γ ray of 77.3 keV. The splitting has the sign of eQVzz, for the ground level's tabulated quadrupole moment Q of +547 mb (Stone, IAEA, INDC(NDS)-0833, 2021). A site's number counts its element's sites in the structure's order.", "At Au1 the isomer shift comes out as −0.44 mm/s.", "At Au1, a coarser mesh of k-points changes the quadrupole splitting by 0.03 mm/s.", "At Au2 the isomer shift comes out as −0.61 mm/s.", "At Au2, a coarser mesh of k-points changes the quadrupole splitting by 0.05 mm/s.", "At Au3 the isomer shift comes out as −0.73 mm/s.", "At Au3, a coarser mesh of k-points changes the quadrupole splitting by 0.07 mm/s.", "So its gradient, in 10²¹ V/m², isn't given as a value: Vzz = +1.99 along its bonds to Au and Cu and η = 0.07.", "At Au4 the isomer shift comes out as −0.70 mm/s.", "At Au4, a coarser mesh of k-points changes the quadrupole splitting by 0.06 mm/s.", "At Au5 the isomer shift comes out as −0.01 mm/s.", "At Au5, a coarser mesh of k-points changes the quadrupole splitting by 0.06 mm/s.", "At Au6 the isomer shift comes out as −0.68 mm/s.", "At Au6, a coarser mesh of k-points changes the quadrupole splitting by 0.03 mm/s.", "At Au7 the isomer shift comes out as −0.14 mm/s.", "At Au7, a coarser mesh of k-points changes the quadrupole splitting by 0.05 mm/s.", "By Löwdin's projections in the DFT code, Au1's d orbitals hold 9.78 electrons, and dxy + dx²−y² − (dxz + dyz)/2 − dz² is −0.02, with z along the axis of Vzz; Au5's d orbitals hold 9.78 electrons, and dxy + dx²−y² − (dxz + dyz)/2 − dz² is 0.00, with z along the axis of Vzz; Au7's d orbitals hold 9.78 electrons, and dxy + dx²−y² − (dxz + dyz)/2 − dz² is 0.00, with z along the axis of Vzz. These counts move charge from anions to cations, so they compare only between sites with like neighbours, and to about 0.03 electron. A positive imbalance makes Vzz more positive, but uneven p orbitals, which aren't counted, often outweigh it.", "The isomer shift is against a source in Pt, from the density at the nucleus by a straight line that is fitted to the measured shifts of 12 sites. It misses those by nearly a fifth of their range, so the shift isn't given as a value."]}, "run_times": {"this_property": ["r²SCAN single point with electric field gradients (16 atoms, 847 k-points): 95 s on 16 vCPUs (Intel Xeon).", "r²SCAN single point with electric field gradients on a coarser k-mesh as a check (16 atoms, 384 k-points): 2.1 min on 4 vCPUs (Intel Xeon).", "r²SCAN single point (16 atoms, 864 k-points): 2.4 min on 16 vCPUs (Intel Xeon).", "Together these used 72 vCPU-minutes."]}}